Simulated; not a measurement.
{"formula": "RbLi4Cu3F12", "space_group": "Im-3", "property": "electric field gradients and quadrupole couplings", "method": {"name": "r²SCAN", "program": "dft", "known_error": "In our tests on 74 crystals, none a known magnet or with a U, 83 quadrupole couplings lay typically 10% from the measured ones, but small ones can be far off, and in four salts with nearly degenerate d orbitals Fe's Mössbauer splittings were mostly 1.6 to 3 times too large."}, "notes": ["The gradients are for atoms at rest. Vzz is the tensor's principal value of largest size. A coupling is the size of eQVzz/h, for the isotope's tabulated quadrupole moment Q (Stone, IAEA, INDC(NDS)-0833, 2021).", "The gradients are those of the magnetic state, whose order, uneven filling of the orbitals or slight distortion can give a site a gradient or an asymmetry that the structure's symmetry forbids. Where it makes a site's atoms differ, the largest is given. An NQR line leaves out the hyperfine field of that order, which would split it.", "The remaining notes are on the crystal's structure and ground state.", "Without a U, r²SCAN can turn an insulating oxide or halide with moments into a metal.", "r²SCAN can give a metal moments that are too large, or that the real one lacks, and can choose the wrong order."], "caution": "Some of these results are doubtful; see the notes after them.", "values": {"sites": {"Rb": {"Vzz_1e21_V_per_m2": 0.0}, "Li": {"Vzz_1e21_V_per_m2": 0.08, "asymmetry": 0.0, "isotope": "7Li", "quadrupole_coupling_size_MHz": 0.073, "highest_NQR_line_MHz": 0.036}, "Cu": {"Vzz_1e21_V_per_m2": -17.4, "asymmetry": 0.0, "Vzz_axis": "along ⟨100⟩", "isotope": "63Cu", "quadrupole_coupling_size_MHz": 92.4, "highest_NQR_line_MHz": 46.2}, "F": {"Vzz_1e21_V_per_m2": 12.0, "asymmetry": 0.31}}}, "structure": {"cell": {"a": 7.533}, "sites": [["Rb", "2a", 0, 0, 0], ["Li", "8c", 0.25, 0.25, 0.25], ["Cu", "6b", 0, 0.5, 0.5], ["F", "24g", 0, 0.1734, 0.3261]], "relaxed_in": "r²SCAN", "starting_structure": "a calculated one from the Alexandria database"}, "ground_state": {"method": "r²SCAN", "program": "dft", "energy_above_hull_meV_per_atom": 43, "magnetic_order": "ferromagnetic", "kind_of_order_is_decided_in_this_method": false}, "notes_on_the_results": {"notes": ["Among the atoms of Cu, Vzz lies along 3 different directions.", "By Löwdin's projections, Cu's d orbitals hold 9.11 electrons, and dxy + dx²−y² − (dxz + dyz)/2 − dz² is −0.77, with z along the axis of Vzz. These counts move charge from anions to cations, so they compare only between sites with like neighbours, and to about 0.03 electron. A positive imbalance makes Vzz more positive, but uneven p orbitals, which aren't counted, often outweigh it.", "At Li and F, a coarser mesh of k-points may change the gradient by up to a quarter, or by 0.04 × 10²¹ V/m² where it is small.", "The remaining notes are on the crystal's structure and ground state.", "The magnetic order is undecided, since the lowest states are too close to rank with confidence.", "The ground state's Fermi level lies less than 0.1 eV above a gap of about 0.5 eV, with 2 electrons between them for every 20 atoms, and less than 0.1 eV below a gap of about 1.7 eV, with 1 hole between them for every 20 atoms. A functional without exact exchange, or a high symmetry, can spread out a carrier that the real crystal traps."]}, "run_times": {"this_property": ["r²SCAN single point with electric field gradients, 2 runs (20 atoms, spin-polarised): 13 s (864 k-points) and 27 s (8×8×8 k-mesh) on 16 vCPUs.", "r²SCAN single point (20 atoms, 8×8×8 k-mesh, spin-polarised): 17 s on 16 vCPUs (Intel Xeon).", "Together these used 15 vCPU-minutes."]}}